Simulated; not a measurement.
{"formula": "In7GaO12", "space_group": "C2/c", "property": "point defect", "of": {"defect": "Si on Ga's site"}, "method": {"name": "HSE06 supercell at one k-point, with the atoms held where r²SCAN left them after a search in PBEsol, and corrected for its size", "program": "VASP 6.6.1, with our DFT code for the band gap and the permittivities, and pydefect 0.10.1 for the correction", "known_error": "Twenty donors' levels were 0.13 eV from measured ones on average, but the eight deeper than 0.1 eV were 0.3 off and the worst 1.2."}, "notes": ["Charges from +1 to −1 were calculated, in a supercell of 80 atoms whose images lie 10.0 Å apart. There, at one mean-value k-point, away from Γ, VASP relaxed eight defect structures with PBEsol, and then, with r²SCAN, the best at each charge that the defect held. A relaxation stops, often at its first step in the second functional, once it is predicted to gain under 4 meV more in the first or 8 meV in the second, and that gain is counted. One that runs out of steps may have up to 50 meV left. The size correction (after Kumagai and Oba) uses a static permittivity of 10.8 to 11.0 by axis.", "Only the nearest neighbours are listed, so longer bonds may be left out.", "The remaining notes are on the crystal's structure and ground state.", "The gap of an oxide of Zn, Cd, In or tetravalent Sn in r²SCAN is often half the real one."], "caution": "Some of these results are doubtful; see the notes after them.", "structure": {"cell": {"a": 14.171, "b": 10.045, "c": 10.043, "beta": 134.84}, "sites": [["In", "4a", 0, 0, 0], ["In", "4e", 0, 0.2204, 0.25], ["In", "4e", 0, 0.7093, 0.25], ["In", "8f", 0.2148, 0.2512, 0.7178], ["In", "8f", 0.2446, 0.4973, 0.5299], ["Ga", "4b", 0, 0.5, 0], ["O", "8f", 0.0841, 0.3729, 0.4545], ["O", "8f", 0.098, 0.1341, 0.7419], ["O", "8f", 0.1269, 0.3665, 0.0392], ["O", "8f", 0.1336, 0.4155, 0.7617], ["O", "8f", 0.1346, 0.1396, 0.2293], ["O", "8f", 0.1398, 0.0983, 0.5065]], "relaxed_in": "r²SCAN", "starting_structure": "an ordered model of a disordered alloy, made by putting other elements into a structure from the Materials Project or the Crystallography Open Database and relaxing it with the learned potential PET-OMat"}, "values": {"host_band_gap_eV": 2.66, "stable_charges": [1, 0], "transition_levels": [{"charges": "+1/0", "above_valence_band_eV": 2.63, "below_conduction_band_eV": 0.02, "kind": "shallow donor"}]}, "ground_state": {"method": "r²SCAN", "program": "our DFT code", "energy_above_hull_meV_per_atom": 19, "magnetic_order": "none"}, "notes_on_the_results": {"notes": ["VASP then ran HSE06 on two of the defect's structures and on the perfect cell, with the atoms held. Those are the states that were stable in r²SCAN or might become so, and the hybrid hasn't tested any other charge. The valence-band top is the perfect cell's highest level, moved by r²SCAN's step from its k-point to the true top, and the gap of 2.7 eV is HSE06's by our DFT code.", "As the Fermi level rises through the gap, the defect's charge goes from +1 to 0. (+1/0) is shallow: no deeper state of its electron was found, and a hydrogen-like model with a calculated band mass of 0.21 free-electron masses binds it by roughly 0.024 eV. No negative state was found to be stable in the gap.", "Counting from the valence-band top, the study from r²SCAN's energies, in the same gap, has (+1/0) shallow, about 0.024 eV from the conduction-band bottom by a hydrogen-like model.", "At a charge of +1, it has 6 O at 1.83 to 1.87 Å, where Ga had 6 O at 2.01 to 2.05 Å.", "In HSE06 some of the charge is in a band at a charge of 0, so that state is left out.", "At a charge of −1 the extra electrons spread widely from each of the search's usual starting structures that settled in PBEsol, whose conduction band lies too low. So four distorted starting structures were relaxed again at a k-point where that band lies 1.59 eV higher. None gave a settled structure with those electrons localised in the gap. A DX centre isn't ruled out.", "These further numbers aren't settled. A state at a charge of 0 isn't counted, since some of the charge is in a band. If it is counted, then by HSE06's own states, at +1 and 0, (+1/0) lies 0.59 eV inside the conduction band. The energy of so spread an electron depends on the cell. At its one k-point, the perfect crystal's lowest empty level lies 0.95 eV above the conduction-band bottom, and the electron gains up to 0.13 eV by exchange with itself.", "A shallow level's depth isn't the hybrid's own, since the model takes its mass and permittivity from the study in r²SCAN. HSE06 often makes so wide a gap too narrow, by a few tenths of an eV or, in the widest, by over 2 eV, so levels may lie further from one edge or both than is given, and one just inside the true gap may be missed."]}, "run_times": {"this_property": ["Our DFT code, r²SCAN single point (40 atoms, 24 k-points): 13 s on 4 vCPUs (AMD EPYC).", "Our DFT code, HSE06 single point with band energies (40 atoms, 3×3×3 k-mesh, bands at 3 k-points): 5.2 min on 32 vCPUs (AMD EPYC).", "Our DFT code, r²SCAN single point with band energies (40 atoms, 32 k-points, bands at 4 k-points): 14 s on 16 vCPUs (AMD EPYC).", "Our DFT code, r²SCAN DFPT Γ-point phonons, permittivity and Born charges with their ground state (40 atoms, 3×3×3 k-mesh, further k-points of its own for the field's response): 6.8 min on 16 vCPUs (AMD EPYC).", "pydefect, finite-size charge corrections, 8 runs: 2 to 3 s each on 4 vCPUs (AMD EPYC), summing to 18 s.", "Its runs, timed or not, include those on the perfect crystal, and the semilocal search for the defect's structures."]}}